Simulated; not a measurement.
{"formula": "NdTaO4", "space_group": "P2_1/c", "property": "band gap", "method": {"name": "HSE06, without phonons or spin–orbit coupling, but for the values that name the coupling", "program": "our DFT code"}, "notes": ["HSE06's band edges were sought on its k-mesh, at points where the ground state's bands lie at or near their edges, and where its own levels pointed to a narrower gap. So a place that symmetry doesn't fix is usually taken from those bands, and is only rough.", "Real 4f levels can lie within the gap, and absorb light below it.", "Coordinates of k are in the reciprocal axes of the conventional cell.", "The remaining notes are on the crystal's structure and ground state.", "A real form can lie above another if it is made at high pressure or temperature. DFT can also misrank two forms, as r²SCAN puts rutile above anatase, and hcp Co above bcc.", "Nd is calculated as trivalent, with its 4f electrons held in the core, so their moment and levels are left out. Its PAW file is pslibrary's, regenerated with an added f projector that was set by agreement with VASP.", "The ground state's values with spin–orbit coupling are our DFT code's without it, plus the changes that VASP finds in r²SCAN, since our DFT code can't add it with our PAW files that hold 4f electrons in the core."], "values": {"band_gap_eV": 5.21, "gap_type": "indirect", "valence_top_at": "near k = (0.24, 0, −0.32)", "conduction_bottom_at": "zone-boundary point k = (0.5, 0.5, 0)", "least_direct_gap_eV": 5.35, "least_direct_gap_at": "Γ", "band_gap_with_spin_orbit_eV": 5.14, "least_direct_gap_with_spin_orbit_eV": 5.26}, "structure": {"cell": {"a": 7.615, "b": 5.489, "c": 7.721, "beta": 99.99}, "sites": [["Nd", "4e", 0.152, 0.223, 0.3987], ["Ta", "4e", 0.3346, 0.7316, 0.1932], ["O", "4e", 0.1166, 0.5145, 0.1698], ["O", "4e", 0.1691, 0.5092, 0.6298], ["O", "4e", 0.3333, 0.6502, 0.9438], ["O", "4e", 0.4412, 0.0914, 0.7984]], "relaxed_in": "r²SCAN", "starting_structure": "a calculated one from the Materials Project"}, "ground_state": {"method": "r²SCAN", "program": "our DFT code", "energy_above_hull_meV_per_atom": 17, "band_gap_eV": 4.14, "band_gap_with_spin_orbit_eV": 4.08, "magnetic_order_without_4f_moments": "none"}, "notes_on_the_results": {"notes": ["The gap with spin–orbit coupling is HSE06's, less the 0.07 eV that the coupling takes from the gap in VASP's r²SCAN on this structure. That is only an estimate. The least direct gap with it is estimated in the same way. The coupling can't be added in our DFT code, since our PAW files with 4f electrons in the core are only scalar-relativistic.", "The remaining notes are on the crystal's structure and ground state.", "The crystal lies 17 meV per atom above another structure of this formula, one from the Materials Project in space group P2/c."], "on_the_method": {"known_error": "In our tests on 35 oxides of early transition metals to which it gave over 4 eV, HSE06's gap was always wider than the measured one, mostly an edge of absorption, by 1.0 eV on average."}}, "run_times": {"this_property": ["Our DFT code, HSE06 single point with band energies (24 atoms, 18 k-points, bands at 10 k-points): 4.3 min on 16 vCPUs (AMD EPYC)."]}}